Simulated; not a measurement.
{"formula": "La2Co3Ru", "space_group": "Cm", "property": "altermagnetism and spin splitting", "method": {"name": "r²SCAN", "program": "dft", "known_error": "Its classing of a given order agreed with a second analysis for all 137 antiferromagnets in our tests, so it is as sure as the calculated order and structure."}, "notes": ["The remaining notes are on the crystal's structure and ground state.", "The crystal's structure is within 0.1 Å of space group C2/m.", "r²SCAN puts the magnetic metals Cr, Fe and Co too low in energy beside many of their compounds, so one that has been made can seem unstable, most of all where that element is among its competing phases.", "r²SCAN can give a metal moments that are too large, or that the real one lacks, and can choose the wrong order."], "caution": "The crystal's structure or ground state is in some doubt; see the notes after the results.", "values": {"is_altermagnet": false, "largest_spin_moment_within_a_sphere_μB": 1.7}, "structure": {"cell": {"a": 9.09, "b": 5.011, "c": 5.389, "beta": 120.39}, "sites": [["La", "2a", 0, 0, 0], ["La", "2a", 0.2459, 0, 0.7177], ["Co", "2a", 0.6167, 0, 0.8445], ["Co", "4b", 0.3728, 0.2513, 0.3566], ["Ru", "2a", 0.623, 0, 0.3516]], "relaxed_in": "r²SCAN", "starting_structure": "a guess, made by putting other elements into a known structure and scaling its cell"}, "ground_state": {"method": "r²SCAN", "program": "dft", "energy_above_hull_meV_per_atom": 151, "magnetic_order": "antiferromagnetic"}, "notes_on_the_results": {"notes": ["In the calculated order, spins are parallel out to 2.52 Å, and opposed in all of the Co1–Co2 pairs at 2.74 Å and in none at 2.84 Å. An element's sites are numbered as they come in the structure. The real crystal's pattern can be another.", "It isn't an altermagnet, since a translation takes one spin's atoms to the other's, which makes the two spins' bands the same at every k-point. None of the orders that were searched is one.", "The remaining notes are on the crystal's structure and ground state.", "The crystal's relaxation began in space group R-3m with 6 atoms in the primitive cell, and didn't keep that symmetry.", "Against the structure on which the magnetic orders were first compared, the lowest one's relaxation strains the crystal by up to 7.9% and shifts atoms by up to 0.07 Å."]}}